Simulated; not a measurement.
{"formula": "La2ScMg", "space_group": "P4/mmm", "property": "orbital make-up of the electronic states", "method": {"name": "r²SCAN, with Löwdin's projections of the states", "program": "our DFT code", "known_error": "In our tests on 61 crystals, our DFT code and VASP agreed within 0.05 eV on a centre and 1 point on a share nine times in ten, but another choice of orbitals often changes a share by 10 to 60% of itself, and typically moves a centre by 0.1 eV, or by 0.3 for an early metal's d and 0.7 for a metal's p."}, "notes": ["Our DFT code projects the states on free atoms' orbitals, made orthogonal by Löwdin's method, and our own script averages over energy, so counts and shares are approximate.", "A shell's centre is the mean energy of the middle 80% of its filled states, over all its element's atoms, and its marks are the means around their 10% and 90% points. Its count includes its share of the bonds, so a formally empty shell has one too.", "Energies are from the Fermi level, and states are counted down to −12 eV, or −17 for La 5d and Sc 3d. A shell may have gaps between its marks, so its centre is a mean and needn't be a level. Weight in a distant band can pull a mark far out, and the centre too.", "Densities of states are of both spins, and are converged to about 5%, except beside narrow peaks and in dips. Those at the Fermi level are averaged over about 0.1 eV, so beside a steep edge they take in its tail.", "The rest of the states lies in shells that aren't named, such as most elements' outer s, or in no orbital, as between the atoms. Most metals' empty p shells aren't projected on, so their neighbours' counts and shares take in part of that weight.", "The d shells of La and Sc are wide enough to take in part of the neighbours' states, so their weight in the filled states and at the Fermi level can be too high.", "The f shell of La is empty in the free atom, so its count is mixed in from other states, and its weight in the filled states and at the Fermi level depends much on the projection."], "values": {"filled_shells": {"La 5d": {"electrons_per_atom": 2.7, "centre_eV": -1.09, "lower_mark_eV": -2.5, "upper_mark_eV": -0.2}, "La 4f": {"electrons_per_atom": 0.1, "centre_eV": -0.58, "lower_mark_eV": -1.4, "upper_mark_eV": -0.1}, "Sc 3d": {"electrons_per_atom": 1.6, "centre_eV": -0.8, "lower_mark_eV": -1.8, "upper_mark_eV": -0.1}}, "states_at_the_fermi_level_per_eV_per_atom": 1.15, "mean_states_per_eV_per_atom_in_ranges_from_the_fermi_level": {"−1.5 to 0 eV": 1.14, "−0.3 to 0 eV": 1.17, "0 to 0.3 eV": 1.31, "0 to 1.5 eV": 1.43}, "shares_at_the_fermi_level_percent": {"La 5d": 53, "Sc 3d": 27, "La 4f": 6, "the rest": 13}, "states_at_the_fermi_level_per_eV_per_atom_of_its_element": {"La 5d": 1.23, "La 4f": 0.15, "Sc 3d": 1.25}}, "structure": {"cell": {"a": 5.709, "c": 3.813}, "sites": [["La", "2e", 0, 0.5, 0.5], ["Sc", "1a", 0, 0, 0], ["Mg", "1c", 0.5, 0.5, 0]], "relaxed_in": "r²SCAN", "starting_structure": "a calculated one from the Alexandria database"}, "ground_state": {"method": "r²SCAN", "program": "our DFT code", "energy_above_hull_meV_per_atom": 68, "magnetic_order": "none"}, "notes_on_the_results": {"notes": ["Within 1.5 eV of the Fermi level the density of states, per eV and atom and averaged over about 0.1 eV, is highest (2.03) at the upper end of that range. Within 1.5 eV of the Fermi level it is lowest (0.26) at the lower end of that range."]}, "run_times": {"this_property": ["Our DFT code, r²SCAN single point with density of states (4 atoms, 324 k-points, 2,448-point k-mesh for the density of states): 54 s on 4 vCPUs (Intel Xeon)."]}}